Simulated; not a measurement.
{"formula": "Y4Ag3Au", "space_group": "P4/mmm", "property": "optical response and colour of a metal", "method": {"name": "r²SCAN", "program": "dft", "known_error": "In our tests on 21 metals, its reflectance near 633 nm missed the measured one by 4 percentage points in the median, but by 19 to 28 in copper, TiN and AuAl₂, and in an earlier test by 38 in VN."}, "notes": ["The spectrum is that of independent particles, without local fields or spin–orbit coupling. The free electrons' damping isn't calculated, but taken as 0.1 eV. The transitions between bands are smeared by 0.1 eV, and their lifetimes, which would smooth peaks and dips, are left out.", "A reflectance is a flat surface's at normal incidence, and the colour is that of its mirror reflection in daylight. They and ε are means over polarisations. The film is free-standing and has that mean ε, and the sunlight is AM1.5G. The sphere is far smaller than the wavelength, and a value for a range is a mean over photon energy.", "r²SCAN puts the filled d bands of Ag too high, so any transitions from them begin too low, in a true metal by some tenths of an eV.", "The lowest plasmon is taken as the first energy at which ε₁ rises through zero with an ε₂ under 2, or under 5 if that zero is sharp. The strongest peak of energy loss can lie far higher. Over 8 eV ε₁ often grazes zero, so the plasmon can be many eV wide, and another zero could have counted. Its energy hasn't been tested against measurement."], "values": {"unscreened_plasma_energy_of_free_electrons_eV": 4.92, "least_unscreened_plasma_energy_over_polarisations_eV": 4.7, "polarisation_of_plasmon_and_onset": "none, as they are those of the mean ε", "lowest_plasmon_eV": 11.52, "interband_onset_eV": null, "reflectance_percent": {"450 nm": 32, "550 nm": 38, "633 nm": 52, "650 nm": 56}, "permittivity_at_633_nm": {"ε1": -3.9, "ε2": 5.9}, "interband_ε2": {"0.5 eV": 56, "0.75 eV": 52, "1 eV": 24, "1.25 eV": 10, "1.5 eV": 6.4, "2 eV": 5.6, "3 eV": 5.4, "5 eV": 5.3}, "plasmonic_quality_−ε1/ε2_at_633_nm": 0.66, "colour_CIELAB": {"L*": 70, "a*": 7, "b*": 11, "C*": 13}, "sunlight_absorbed_by_an_opaque_piece_percent": 38, "daylight_through_a_10_nm_film_percent": 55, "width_of_hyperbolic_range_eV": 0.0, "absorption_of_a_small_sphere_in_water_um2_per_um3": {"400 to 700 nm": 34, "700 to 1350 nm": 7.0}, "mean_interband_ε2_from_800_to_2500_nm": 29}, "structure": {"cell": {"a": 3.614, "c": 14.469}, "sites": [["Y", "2g", 0, 0, 0.126], ["Y", "2g", 0, 0, 0.3786], ["Ag", "1c", 0.5, 0.5, 0], ["Ag", "2h", 0.5, 0.5, 0.2504], ["Au", "1d", 0.5, 0.5, 0.5]], "relaxed_in": "r²SCAN", "starting_structure": "a calculated one from the Alexandria database"}, "ground_state": {"method": "r²SCAN", "program": "dft", "energy_above_hull_meV_per_atom": 6, "magnetic_order": "none"}, "notes_on_the_results": {"notes": ["The free electrons' plasma energy is 4.92 eV (5.0 across c and 4.7 along c). The mean ε₁ first rises through zero at 2.58 eV, but with an ε₂ of 6.3 that is too damped to count as a plasmon. The lowest zero that is sharp, or has little loss, is the plasmon at 11.52 eV.", "Up to 8 eV, the mean ε₂ of the transitions between bands has local peaks of 8.1 at 4.0 eV and 7.3 at 5.9 eV. It is already over 1 at 0.3 eV, the lowest energy that is looked at, so no onset is given. A clear window, in which it stays under 1 just above the plasmon, is looked for only where the plasmon lies under 5 eV.", "Between 0.5 and 5 eV, a small sphere of it in water absorbs with its most prominent peak at 2.08 eV, where its cross-section for each volume is 37 μm² per μm³ and ε is −2.8 + 5.8i for the polarisation that absorbs most. By 5 eV that cross-section has risen further, to 76. The sphere's plasmon needs ε₁ near −3.5 and a small ε₂.", "From 5.90 eV to 6.16 eV, ε₁ is negative for one polarisation and positive for another, and that is the widest of several such stretches. But to count as hyperbolic it has to be larger in size than ε₂ in both, and no such range is 0.05 eV wide. Within that stretch it comes nearest at 5.99 eV, where ε is 0.52 + 7.2i across c and −0.49 + 7.1i along c."]}, "run_times": {"this_property": ["r²SCAN single point with independent-particle optics (8 atoms, 288 k-points, 138 bands, k·p interpolation between the k-points): 86 s on 4 vCPUs (AMD EPYC)."]}}